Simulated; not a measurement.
{"formula": "NaLiSr2H6", "space_group": "Fm-3m", "property": "effective masses", "method": {"name": "r²SCAN without spin–orbit coupling or phonons, as the bare bands' conductivity masses, averaged over each edge's carriers at 300 K", "program": "The DFT code and BoltzTraP2 26.3.1", "known_error": "In our tests against HSE06 with spin–orbit coupling, r²SCAN's mean masses were 8% off for the electrons of 12 semiconductors and 13% off for the holes of nine, which were mostly too light."}, "notes": ["The distance to the next band is the least at one k-point, among the states within 0.1 eV of the edge.", "The remaining notes are on the crystal's structure and ground state.", "The gap in r²SCAN is typically 20 to 30% too narrow, by our tests."], "structure": {"cell": {"a": 7.88}, "sites": [["Na", "4a", 0, 0, 0], ["Li", "4b", 0.5, 0.5, 0.5], ["Sr", "8c", 0.25, 0.25, 0.25], ["H", "24e", 0.2624, 0, 0]], "relaxed_in": "r²SCAN", "starting_structure": "a calculated one from the Open Quantum Materials Database"}, "values": {"electron_mass_mₑ": 0.43, "electron_density_of_states_mass_mₑ": 0.88, "effective_density_of_conduction_states_at_300_K_per_cm3": 2.1e+19, "conduction_bottom_at": "X", "distance_to_the_next_conduction_band_eV": 1.05, "hole_mass_mₑ": 0.53, "hole_density_of_states_mass_mₑ": 1.1, "effective_density_of_valence_states_at_300_K_per_cm3": 2.9e+19, "valence_top_at": "X", "distance_to_the_next_valence_band_eV": 1.83}, "ground_state": {"method": "r²SCAN", "program": "dft", "energy_above_hull_meV_per_atom": 75, "magnetic_order": "none"}, "run_times": {"this_property": ["r²SCAN single point with band energies, 4 runs (10 atoms, 4×4×4 k-mesh): from 6 s (bands at 22 k-points) to 10 s (bands at 59 k-points) on 4 vCPUs (Intel Xeon), summing to 31 s.", "r²SCAN single point with band energies, 2 runs (10 atoms, 4×4×4 k-mesh, bands at 320 k-points): 5 to 6 s each on 16 vCPUs (Intel Xeon).", "BoltzTraP2, band interpolation and Boltzmann transport (10 atoms, 2 bands, 138 irreducible k-points): 7 s on 4 vCPUs (Intel Xeon).", "Together these used 5.5 vCPU-minutes."]}}